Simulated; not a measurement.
{"step": "SiCl2I2* → SiCl2I* + I*", "face": "tetragonal WSi₂(112)", "about": "Part of a network of reactions for the thermal atomic layer deposition of WSi2 on itself. The slab was cut from the crystal at rev-vdW-DF2's lattice (a = 3.226, c = 7.858 Å), and is 8.4 Å thick, with its lowest 57% of atoms held and Si outermost. In rev-vdW-DF2 it had the lowest surface energy of 19 endings of 9 low-index faces that aren't polar, each in its smallest cell, at chemical potentials midway between those of the film's equilibria with its two neighbouring solids. In rev-vdW-DF2's tests of this slab with Cl, CO and an adatom, a finer k-mesh than the energies' moved an energy of adsorption by up to 0.005 eV (0.3%), a wider cell (where the site was the same) by 0.04 eV (2.4%), and more held layers by 0.09 eV (5.5%), where the percentages are of those energies' mean size. Its outer atoms shift off their symmetric places, in patterns that lie within 0.02 eV a cell of one another. The film is taken to be this form of the crystal, though it may grow in another, or be amorphous.", "method": "Plane-wave PAW DFT in our DFT code. rev-vdW-DF2 made the structures and vibrations, from starts that learned potentials proposed, and r²SCAN+rVV10, optB88-vdW and RPBE are single points on those structures. optB88-vdW is close kin to rev-vdW-DF2, so their agreement shows little, and RPBE has no dispersion, so it binds large fragments too weakly. A star marks what is adsorbed. Each fragment is alone in its cell on a clean face, where a film that grows is crowded and rough. Energies are electronic, with no zero-point energy unless they say so. The slab is W24Si60, with its lowest 48 atoms held, in a cell of 1.24 nm² by 25 Å, with a dipole correction. Its k-mesh is 2×2 shifted for structures and 3×3 for energies, which are extrapolated from a Gaussian smearing of 0.2 eV. Each energy had a search for lower electronic states. rev-vdW-DF2's also tested for a magnet, and the other methods have spin only where it found one. Wavenumbers are with the slab held still, so by the reduced mass the stretch of a bond to one of its atoms is too low, by up to about half where that atom is much the lighter. Reactants and products are each at their lowest found, and apart, from runs that aren't among those timed here. For a metal complex that any cycle doses, a whole silane, H2, O2, O3 and N2O, that is only among the forms in which it lands from the gas. Free molecules and solids were relaxed in rev-vdW-DF2 too, in cells and meshes of their own, and each method has one cutoff for them and the slab. Atoms count as bonded within 1.22 times the sum of their covalent radii plus 0.1 Å, and hollows of different stacking aren't told apart.", "search": "The learned potential PET-MAD began 18 scans and 40 guesses with the bonds half made, and refined the lowest, which it also tried at 24 other places. Another learned potential climbed from 32 copies of the lowest tops. DFT tried 1 of the lowest paths, and a lower one may exist. Moves between sites and conformers are taken to be faster than the step. One calculator jumped between all these structures, which is the likely cause of any warning on its trajectory's energy.", "known_errors": ["Against 15 barriers of small molecules on Ru, Rh, Ir and NiAl, derived from measurements (three are those of functionals that match molecular beams, one of them RPBE), the mean absolute error was 0.41 eV (46% of the mean size) in rev-vdW-DF2, 0.50 (55%) in r²SCAN+rVV10, 0.35 (39%) in optB88-vdW and 0.16 (18%) in RPBE. On average rev-vdW-DF2 put the 7 from the gas 0.56 eV (77%) too low, the 5 splittings on the surface 0.29 eV (31%) too low and the 3 recombinations 0.28 eV (22%) too high. In rev-vdW-DF2, 29 differences between them of over 0.2 eV (0.87 on average) were 58% off, and 86% had the right sign. So rev-vdW-DF2 missed our pass mark (0.2 eV and 25%, with differences under 50% off and 85% right in sign). RPBE met it. Trends between faces are barely tested. No measured case had a halogen, a precursor or a large ligand, or was on Mo or a silicide.", "A random 162 steps were searched again on PET-MAD alone, about three times as hard and from another seed. In rev-vdW-DF2 its top was over 0.1 eV lower (about 14% of a typical barrier) in 24, and that much higher in 11. Only 10 of the lower ones were converged saddles that lead to the products, and those were at most 0.5 eV lower.", "As a test of the program alone, VASP made r²SCAN+rVV10 single points on the same structures for 1099 steps of smaller fragments without spin. Its barriers differed from our DFT code's by a mean 0.004 eV (0.6% of their mean size), and by at most 0.03."], "outcome": "The top is a saddle that was converged on DFT's forces, with a negative curvature along its mode. DFT relaxations from its two sides gave the structures before and after it. Those could stop at 0.05 eV/Å, so either may be a shelf and no true minimum.", "top_above_the_reactants_eV": {"r²SCAN+rVV10": 0.01, "optB88-vdW": 0.08, "RPBE": 0.03}, "top_above_the_free_molecule_eV": {"r²SCAN+rVV10": -1.6, "optB88-vdW": -1.7, "RPBE": -0.44, "signs": "agree"}, "reaction_energy_eV": {"r²SCAN+rVV10": -0.88, "optB88-vdW": -0.65, "RPBE": -0.91, "signs": "agree"}, "rates": {"about": "By transition-state theory, at kT/h over the highest in free energy of the top and the two sides, with no tunnelling, diffusion or count of equivalent paths. Where two fragments meet, a constant is per site, and is to be multiplied by both coverages. The adsorbate's atoms vibrate harmonically on a rigid slab, with imaginary modes and those under 50 cm⁻¹ raised to that, which understates the entropy of what is loosely bound.", "°C": [200, 300, 400], "forward": {"rev-vdW-DF2_zero_point_change_to_the_top_eV": 0.01, "rev-vdW-DF2_prefactor_over_the_top_at_300_°C_per_s": "7.7e+11", "log10_rate_constant_per_s": {"rev-vdW-DF2": [11.1, 11.2, 11.3], "r²SCAN+rVV10": [11.7, 11.7, 11.8], "optB88-vdW": [11.0, 11.1, 11.2], "RPBE": [11.5, 11.6, 11.6], "range": [0.7, 0.6, 0.6], "range_without_RPBE": [0.7, 0.6, 0.6]}}, "backward": {"rev-vdW-DF2_zero_point_change_to_the_top_eV": -0.03, "rev-vdW-DF2_prefactor_over_the_top_at_300_°C_per_s": "3.2e+12", "log10_rate_constant_per_s": {"rev-vdW-DF2": [5.5, 6.7, 7.6], "r²SCAN+rVV10": [3.3, 5.0, 6.1], "optB88-vdW": [5.0, 6.3, 7.3], "RPBE": [2.8, 4.5, 5.7], "range": [2.7, 2.2, 1.9], "range_without_RPBE": [2.2, 1.7, 1.5]}}}, "in_rev-vdW-DF2": {"apart": {"SiCl2I2*": "Cl to 1 Si; I to 1 Si (×2)", "SiCl2I*": "Si to 1 Si", "I*": "I to 1 Si"}, "along_the_path": {"before": {"eV_against_the_top_on_the_structures_mesh": -0.06, "parting_Si2–I5_Å": 3.01, "bonded": "Cl to 1 Si; I to 1 Si (×2)"}, "top": {"eV_against_the_top_on_the_structures_mesh": 0.0, "parting_Si2–I5_Å": 3.89, "bonded": "Cl to 1 Si; Si to 1 Si; I to 1 Si (×2)"}, "after": {"eV_against_the_top_on_the_structures_mesh": -0.15, "parting_Si2–I5_Å": 4.29, "bonded": "Si to 1 Si; I to 1 Si (×2)"}}, "at_the_top": {"bonds_to_the_slab_Å": {"Cl1–Si(s)": [2.61], "Si2–Si(s)": [2.65], "I4–Si(s)": [2.68], "I5–Si(s)": [2.52]}, "own_bonds_Å": {"Cl1–Si2": 2.23, "Si2–Cl3": 2.11, "Si2–I4": 2.71}, "bader_charge_e": -0.82, "bader_charges_e": {"Cl1": -0.67, "Si2": 1.32, "Cl3": -0.71, "I4": -0.31, "I5": -0.45}, "work_function_eV": {"clean": 4.63, "with_it": 4.86}, "largest_move_of_a_slab_atom_Å": 0.17, "wavenumbers_cm-1": "25i 26 29 30 46 72 87 94 107 122 136 164 233 345 461", "structure_Å": "Cl1 0.00 0.00 2.53; Si2 -2.19 0.27 2.26; Cl3 -2.87 -0.26 4.19; I4 -2.49 2.93 2.66; I5 -2.47 -3.59 2.59; Si(s) 0.48 -0.17 -0.04; Si(s) -2.06 0.52 -0.37; Si(s) -2.60 2.96 -0.02; Si(s) -2.50 -3.52 0.08"}}, "notes": ["SiCl2I2* is taken as it lands from the gas, with no full bond from its Si to the slab. A form with one may be much lower, and may be the one in which it lands on another face."], "run_times": ["a search for a fragment's poses with the learned potential PET-MAD (89 atoms): 648 s on 16 vCPUs (Intel Xeon).", "a search for a step's saddles with the learned potential PET-MAD (89 atoms): 514 s on 16 vCPUs (AMD EPYC).", "rev-vdW-DF2 search for a saddle and its ends in our DFT code, with the learned potential PET-MAD choosing the steps (89 atoms): 285 s on 16 vCPUs (AMD EPYC).", "rev-vdW-DF2 relaxation of a slab in our DFT code (84 atoms): 26 s on 16 vCPUs (AMD EPYC).", "rev-vdW-DF2 single point on a slab in our DFT code, with a search for lower electronic states, 3 runs (84 to 89 atoms): 16 to 242 s each on 16 vCPUs (AMD EPYC).", "r²SCAN+rVV10 single point on a slab in our DFT code, with a search for lower electronic states, 2 runs (84 to 89 atoms): 82 to 432 s each on 16 vCPUs (AMD EPYC, Intel Xeon).", "optB88-vdW single point on a slab in our DFT code, with a search for lower electronic states, 2 runs (84 to 89 atoms): 29 to 54 s each on 16 vCPUs (AMD EPYC, Intel Xeon).", "RPBE single point on a slab in our DFT code, with a search for lower electronic states, 2 runs (84 to 89 atoms): 19 to 30 s each on 16 vCPUs (AMD EPYC).", "searches for saddles and their ends with a learned potential, and not DFT (89 atoms): 19 s on one shared H100.", "rev-vdW-DF2 force constants of an adsorbate by finite differences in our DFT code (89 atoms): 670 s on 16 vCPUs (AMD EPYC)."]}